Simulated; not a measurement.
{"formula": "AlCr3VSe8", "space_group": "R3m", "property": "electric field gradients and quadrupole couplings", "method": {"name": "r²SCAN", "program": "dft", "known_error": "In our tests on 74 crystals, none a known magnet or with a U, 83 quadrupole couplings lay typically 10% from the measured ones, but small ones can be far off, and in four salts with nearly degenerate d orbitals Fe's Mössbauer splittings were mostly 1.6 to 3 times too large."}, "notes": ["The gradients are for atoms at rest. Vzz is the tensor's principal value of largest size. A coupling is the size of eQVzz/h, for the isotope's tabulated quadrupole moment Q (Stone, IAEA, INDC(NDS)-0833, 2021). A site's number counts its element's sites in the structure's order.", "The gradients are those of the magnetic state, whose order, uneven filling of the orbitals or slight distortion can give a site a gradient or an asymmetry that the structure's symmetry forbids. Where it makes a site's atoms differ, the largest is given. An NQR line leaves out the hyperfine field of that order, which would split it.", "The remaining notes are on the crystal's structure and ground state.", "Without a U, r²SCAN can turn an insulating sulfide or selenide with moments into a metal, as r²SCAN did GaV₄S₈ in our tests, though most such metals had no gap in HSE06 either.", "r²SCAN can give a metal moments that are too large, or that the real one lacks, and can choose the wrong order."], "caution": "Some of these results are doubtful; see the notes after them.", "structure": {"cell": {"a": 7.368, "c": 17.873}, "sites": [["Al", "3a", 0, 0, 0], ["Cr", "9b", 0.1578, 0.8422, 0.4587], ["V", "3a", 0, 0, 0.6047], ["Se", "3a", 0, 0, 0.3781], ["Se", "3a", 0, 0, 0.8659], ["Se", "9b", 0.1534, 0.8466, 0.7079], ["Se", "9b", 0.1687, 0.8313, 0.2037]], "relaxed_in": "r²SCAN", "starting_structure": "a guess, made by putting other elements into another crystal's structure, and relaxing or resizing it with learned potentials"}, "values": {"sites": {"Al": {"Vzz_1e21_V_per_m2": 0.04, "asymmetry": 0.0, "Vzz_axis": "along c (towards a neighbouring Se)", "isotope": "27Al", "quadrupole_coupling_size_MHz": 0.147, "highest_NQR_line_MHz": 0.044}, "Cr": {"Vzz_1e21_V_per_m2": -0.95, "asymmetry": 0.94, "isotope": "53Cr", "quadrupole_coupling_size_MHz": 3.44, "highest_NQR_line_MHz": 1.96}, "V": {"Vzz_1e21_V_per_m2": 2.55, "asymmetry": 0.0, "isotope": "51V", "quadrupole_coupling_size_MHz": 3.21, "highest_NQR_line_MHz": 0.687}, "Se1": {"Vzz_1e21_V_per_m2": -4.92, "asymmetry": 0.0}, "Se2": {"Vzz_1e21_V_per_m2": 10.2, "asymmetry": 0.0}, "Se3": {"Vzz_1e21_V_per_m2": 9.39, "asymmetry": 0.22}, "Se4": {"Vzz_1e21_V_per_m2": -8.68, "asymmetry": 0.06}}}, "ground_state": {"method": "r²SCAN", "program": "dft", "energy_above_hull_meV_per_atom": 18, "magnetic_order": "ferromagnetic"}, "notes_on_the_results": {"notes": ["By Löwdin's projections, Al's p orbital along the axis of Vzz holds 0.54 electrons, and the two across it 0.54 each on average. These counts move charge from anions to cations, so they compare only between sites with like neighbours, and to about 0.03 electron. In our tests an imbalance of under 0.2 electron followed the gradient poorly.", "At Cr, V, Se1, Se2, Se3 and Se4, a coarser mesh of k-points may change the gradient by up to a quarter, or by 0.04 × 10²¹ V/m² where it is small.", "Where the asymmetry is near 1, Vzz's sign and axis say little.", "The remaining notes are on the crystal's structure and ground state.", "The gap depends on the magnetic order: on the k-points of the final runs in r²SCAN, an order with opposed spins at +5.9 meV per Cr or V atom has a gap of about 0.5 eV, where the given order has none.", "The V ions lie on a symmetry axis and, by a rough count from the net moment, may have their d level partly filled, and no run started from a Jahn–Teller distortion that alternates from ion to ion. So r²SCAN could have missed a gap that needs such a distortion, or an order of the orbitals or charges.", "The ground state's Fermi level lies about 0.2 eV above a gap of about 0.3 eV, with 1 electron between them for every 13 atoms."]}, "run_times": {"this_property": ["r²SCAN single point with electric field gradients, 2 runs (13 atoms, spin-polarised): 52 s (7×7×7 k-mesh) and 95 s (9×9×9 k-mesh) on 16 vCPUs (AMD EPYC).", "r²SCAN single point (13 atoms, 400 k-points, spin-polarised): 78 s on 16 vCPUs (AMD EPYC).", "Together these used 60 vCPU-minutes."]}}